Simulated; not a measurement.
{"formula": "SnCl2·2H2O", "space_group": "P2_1/c", "property": "Bader charges", "method": {"name": "r²SCAN+rVV10, with Bader's analysis of the density", "program": "our DFT code", "known_error": "In our tests on over 100 crystals, our DFT code's and VASP's mean charges of an element differed by 0.01 e in the median, and by about 0.3 e at most, in perchlorates, where our DFT code's match a calculation with all the electrons."}, "notes": ["A Bader charge is not an oxidation state: in a salt it's usually smaller, and in an alloy it also counts how the atoms share the space.", "Our own script averages the atoms' charges, and gives any maximum of the density on a bond between two like atoms of a non-metal or metalloid to those atoms.", "The values leave out spin–orbit coupling.", "The remaining notes are on the crystal's structure and ground state.", "In a crystal of molecules, the gap in r²SCAN+rVV10 was typically 35 to 45% narrower than by G₀W₀ in our tests."], "values": {"mean_charges_e": {"Sn": 1.34, "O": -1.26, "H": 0.64, "Cl": -0.69}, "mean_basin_volumes_Å3": {"Sn": 25.7, "O": 16.6, "H": 1.8, "Cl": 30.9}}, "structure": {"cell": {"a": 8.937, "b": 7.109, "c": 8.811, "beta": 113.43}, "sites": [["Sn", "4e", 0.1231, 0.2481, 0.473], ["O", "4e", 0.395, 0.1678, 0.0891], ["O", "4e", 0.4326, 0.7025, 0.5944], ["H", "4e", 0.3432, 0.7111, 0.038], ["H", "4e", 0.4013, 0.0279, 0.0983], ["H", "4e", 0.4528, 0.1984, 0.0157], ["H", "4e", 0.4905, 0.7476, 0.2067], ["Cl", "4e", 0.1962, 0.5007, 0.2061], ["Cl", "4e", 0.2244, 0.008, 0.324]], "relaxed_in": "r²SCAN+rVV10", "starting_structure": "a calculated one from the Materials Project"}, "ground_state": {"method": "r²SCAN+rVV10", "program": "our DFT code", "energy_above_hull_meV_per_atom": 0, "magnetic_order": "none"}, "run_times": {"this_property": ["Our DFT code, r²SCAN+rVV10 single point with Bader charges (36 atoms, 72 k-points): 20 s on 16 vCPUs (AMD EPYC)."]}}